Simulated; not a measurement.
{"formula": "ScRhO3", "space_group": "Pnma", "property": "elastic stiffness", "method": {"name": "r²SCAN, from the stresses under small strains with the atoms relaxed, at 0 K", "program": "dft", "known_error": "In our tests of r²SCAN on semiconductors and insulators without moments, the bulk modulus was typically 6% from the measured one (167 crystals), and the shear modulus 4%, mostly too high (57)."}, "notes": ["The remaining notes are on the crystal's structure and ground state.", "In our tests on compounds of Rh, Ir, Pd, Pt or Au with oxygen or a halogen, the gap in r²SCAN was typically 30 to 50% narrower than HSE06's, which may itself be too wide."], "caution": "Some of these results are doubtful; see the notes after them.", "structure": {"cell": {"a": 5.48, "b": 7.48, "c": 5.061}, "sites": [["Sc", "4c", 0.082, 0.25, 0.4653], ["Rh", "4a", 0, 0, 0], ["O", "4c", 0.4304, 0.25, 0.6536], ["O", "8d", 0.1857, 0.5768, 0.6751]], "relaxed_in": "r²SCAN", "starting_structure": "a calculated one from the Materials Project"}, "values": {"bulk_modulus_GPa": null, "shear_modulus_GPa": null, "young_modulus_GPa": null, "poisson_ratio": null, "elastically_stable": null, "elastic_constants_GPa": null, "density_g_per_cm3": 6.27}, "ground_state": {"method": "r²SCAN", "program": "dft", "energy_above_hull_meV_per_atom": 22, "magnetic_order": "none"}, "notes_on_the_results": {"notes": ["A strain of about 1% moves atoms by up to 0.16 Å, too far for the stresses to be taken as linear in it, so there are no reliable elastic constants. The crystal is very soft along that motion, or unstable. Atoms of the site O2, counting that element's sites in the structure's order, move furthest, one of them roughly along [111], under the strain ε₃ = +1%, ε₆ = −1.5% (x along a and y in the plane of a and b).", "A linear fit to the stresses all the same gives, in GPa, C₁₁ = 426, C₁₂ = 175, C₁₃ = 196, C₂₂ = 240, C₂₃ = 142, C₃₃ = 285, C₄₄ = 29.9, C₅₅ = 145, C₆₆ = 33.9 (atoms relaxed under strains of about 1%, x along a and y in the plane of a and b). Hill's mean of those gives a bulk modulus of 209 GPa and a shear modulus of 60.7 GPa. These numbers may be far off, and don't count as results.", "The remaining notes are on the crystal's structure and ground state.", "Another structure of this formula, one from the Materials Project in space group P2_1/c, lies 20 meV per atom below the crystal."]}, "run_times": {"this_property": ["r²SCAN relaxation in a fixed cell for the elastic constants, 3 runs (20 atoms, 96 k-points): from 50 s (5 steps) to 1.8 min (7 steps) on 4 vCPUs (Intel Xeon), summing to 3.7 min.", "r²SCAN relaxation in a fixed cell for the elastic constants, 3 runs (20 atoms, 96 k-points): from 9 s (4 steps) to 25 s (5 steps) on 16 vCPUs, summing to 44 s.", "Together these used 26 vCPU-minutes."]}}